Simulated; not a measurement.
{"material": "amorphous Ta₀.₈Dy₀.₂O₂.₃ on 4H-SiC", "family": "amorphous insulators on GaN and silicon carbide", "design": {"channel": "4H-SiC", "host": "Ta", "guest": "Dy", "share": 0.2, "nitrogen": 0}, "what": "one cell of amorphous Ta₀.₈Dy₀.₂O₂.₃", "formula": "Dy6Ta24O69", "method": "Quenched from the melt with the learned potential PET-MAD, which also gave the vibrations, and relaxed with its cell in r²SCAN (our DFT code). The gap with vibrations is from one snapshot, so its difference from the gap at rest is noisy. A gap is at Γ. It passes over one filled level for every 20 anions, and up to as many empty ones that are spread over fewer than ten atoms. The optical permittivity is from r²SCAN in VASP.", "check_against_measurements": {"summary": "Barriers for holes were compared with 18 photoemission values from three groups, mostly of simple oxides on GaN. A change of insulator within one group's values was 0.63 eV off, against 1.03 eV for predicting no change, but among the metal oxides alone it was hardly better than predicting no change. Barriers for electrons failed the same check (1.6 eV off, no better than no change), and oxynitrides, the interface's own dipole and the other properties are unchecked.", "properties": {"barrier for holes": {"bar": "missed, with an error in a change of 0.63 eV, where 0.5 was allowed and predicting no change gives 1.03", "least_change_taken_as_resolved": "0.65 eV"}}, "failed": {"barrier for electrons": "an error in a change of 1.63 eV, against a bar of 0.50 and 1.60 for predicting no change"}}, "known_limit": "Against 12 measured cases on GaN and SiC, ten of this method's conduction edges were within about 0.8 eV, as often high as low. MgO's was about 3 eV too low, and that of an oxide of Al and Ti 1.5 eV too high. So a change in the barrier for electrons between insulators was no better than predicting none. Where our DFT code holds a lanthanide's 4f shell in the core, it uses pslibrary's PAW files with an added f projector. That projector was set by agreement with VASP, so a repeat in VASP isn't wholly independent.", "caveats": ["The learned potential treated Dy as Y. DFT has Dy with its 4f shell in the core, so the edges leave out any 4f levels.", "By our own rule, a cell is partly crystallised if its cations' strongest Bragg peak is over half a perfect crystal's. Glassy ones have 0.15 to 0.4 of it, and some lie between.", "The hybrid's gaps of these glasses can miss those of real films by about 2 eV either way. Silica's is 9.9 eV against a measured 8.9 (Afanas'ev and Stesmans, 2000), and MgO's barriers on GaN are 2.3 eV for holes and 0.1 for electrons, against a measured 1.2 and 2.8 (Supardan and colleagues, 2019)."], "quench_ps": 13.8, "partly_crystallised": false, "density_g_cm3": 6.987, "optical_permittivity_zz": 3.694, "gap_ev": {"r2scan": 3.964, "hse06": 5.033, "dielectric_dependent_pbe0": 5.994, "dielectric_dependent_pbe0_with_vibrations": 5.746}, "cations": {"Dy": {"anions_around": 6.833, "median_bond_angstrom": 2.331}, "Ta": {"anions_around": 5.625, "median_bond_angstrom": 1.973}}, "largest_force_left_ev_angstrom": 0.031, "structure_from_learned_potential": {"lattice_angstrom": [[11.504, 0.0, 0.0], [0.0, 11.504, 0.0], [0.0, 0.0, 11.504]], "sites_fractional": [["O", 0.1687, 0.4345, 0.6421], ["O", 0.5682, 0.4158, 0.0566], ["O", 0.8171, 0.8873, 0.776], ["Dy", 0.9949, 0.5458, 0.9232], ["Dy", 0.5903, 0.4004, 0.2561], ["O", 0.3249, 0.5761, 0.8323], ["Ta", 0.4163, 0.0867, 0.1919], ["Ta", 0.0952, 0.6982, 0.1452], ["O", 0.3254, 0.3824, 0.9947], ["O", 0.5924, 0.2878, 0.4403], ["Ta", 0.7411, 0.3155, 0.0053], ["O", 0.3453, 0.8217, 0.8984], ["O", 0.7668, 0.5872, 0.6101], ["Ta", 0.915, 0.9565, 0.1185], ["O", 0.8738, 0.9005, 0.2717], ["O", 0.0381, 0.9976, 0.7144], ["O", 0.9465, 0.7695, 0.5878], ["O", 0.1155, 0.9171, 0.4076], ["O", 0.2437, 0.7667, 0.1095], ["O", 0.1585, 0.577, 0.0505], ["Ta", 0.4021, 0.7172, 0.4438], ["Ta", 0.526, 0.4218, 0.5218], ["O", 0.7115, 0.3325, 0.8332], ["O", 0.6987, 0.5628, 0.1886], ["O", 0.6344, 0.5099, 0.4129], ["O", 0.1455, 0.2197, 0.0373], ["O", 0.0026, 0.3035, 0.5593], ["O", 0.5692, 0.7811, 0.1635], ["Ta", 0.2598, 0.461, 0.5039], ["O", 0.5595, 0.7811, 0.4153], ["Ta", 0.4526, 0.2979, 0.0164], ["O", 0.3479, 0.8467, 0.32], ["Dy", 0.6782, 0.89, 0.2879], ["O", 0.2662, 0.0171, 0.8362], ["Dy", 0.6146, 0.6227, 0.021], ["Ta", 0.6672, 0.6657, 0.487], ["Ta", 0.1847, 0.068, 0.7112], ["O", 0.4606, 0.2525, 0.1883], ["O", 0.7969, 0.479, 0.9905], ["Ta", 0.7381, 0.491, 0.757], ["O", 0.7256, 0.0777, 0.8318], ["O", 0.9581, 0.2018, 0.7873], ["Ta", 0.7284, 0.9143, 0.937], ["Ta", 0.8505, 0.5033, 0.1696], ["Ta", 0.2623, 0.6772, 0.9354], ["Ta", 0.9787, 0.3464, 0.3995], ["O", 0.269, 0.6202, 0.4938], ["O", 0.8551, 0.6326, 0.8042], ["O", 0.6859, 0.7828, 0.6095], ["O", 0.7425, 0.9556, 0.1008], ["O", 0.3967, 0.1274, 0.0188], ["O", 0.8951, 0.9861, 0.9482], ["O", 0.338, 0.8431, 0.5315], ["O", 0.8777, 0.2324, 0.0039], ["O", 0.1823, 0.2258, 0.7323], ["O", 0.8273, 0.0989, 0.617], ["Ta", 0.4087, 0.7603, 0.17], ["Dy", 0.2985, 0.396, 0.7996], ["O", 0.7585, 0.3431, 0.1751], ["O", 0.9059, 0.4316, 0.7533], ["Ta", 0.406, 0.9705, 0.9294], ["O", 0.6183, 0.2034, 0.9869], ["O", 0.6288, 0.5696, 0.8377], ["O", 0.4047, 0.6443, 0.2907], ["O", 0.779, 0.7242, 0.3869], ["O", 0.3062, 0.0752, 0.3141], ["O", 0.984, 0.4144, 0.1004], ["O", 0.5638, 0.9168, 0.9351], ["O", 0.3908, 0.9362, 0.102], ["O", 0.6966, 0.0409, 0.4207], ["O", 0.632, 0.4219, 0.646], ["O", 0.0397, 0.2614, 0.2806], ["O", 0.255, 0.0533, 0.5653], ["O", 0.1322, 0.4232, 0.4122], ["O", 0.6175, 0.185, 0.641], ["O", 0.8315, 0.2595, 0.4217], ["O", 0.4832, 0.0676, 0.807], ["Ta", 0.8273, 0.7457, 0.6883], ["Ta", 0.7176, 0.1716, 0.5006], ["O", 0.3969, 0.4248, 0.4044], ["O", 0.3877, 0.4012, 0.618], ["O", 0.1073, 0.4103, 0.8532], ["O", 0.5477, 0.0309, 0.2484], ["Ta", 0.0164, 0.2493, 0.1092], ["O", 0.4975, 0.61, 0.5392], ["Ta", 0.2652, 0.9544, 0.4261], ["Ta", 0.8844, 0.0603, 0.763], ["O", 0.0317, 0.8453, 0.1009], ["Dy", 0.9662, 0.7933, 0.401], ["O", 0.0838, 0.6829, 0.3022], ["O", 0.9767, 0.0922, 0.1642], ["O", 0.115, 0.6973, 0.8752], ["O", 0.4695, 0.2959, 0.8435], ["Ta", 0.5935, 0.1846, 0.8], ["O", 0.9351, 0.6342, 0.1086], ["O", 0.7391, 0.7608, 0.9647], ["O", 0.4212, 0.6506, 0.0464], ["Ta", 0.036, 0.3402, 0.7205], ["O", 0.9032, 0.4768, 0.3266]]}, "structure_after_r2scan": {"lattice_angstrom": [[11.431, -0.099, 0.219], [-0.099, 11.733, 0.19], [0.219, 0.19, 11.388]], "sites_fractional": [["O", 0.1757, 0.4293, 0.6346], ["O", 0.5634, 0.413, 0.0572], ["O", 0.8099, 0.894, 0.7724], ["Dy", 0.9979, 0.5458, 0.9188], ["Dy", 0.5756, 0.404, 0.2599], ["O", 0.3253, 0.5815, 0.8278], ["Ta", 0.4211, 0.0855, 0.1981], ["Ta", 0.0909, 0.6974, 0.1372], ["O", 0.3221, 0.3866, 0.9972], ["O", 0.6056, 0.2878, 0.4394], ["Ta", 0.7317, 0.3163, 0.0091], ["O", 0.3489, 0.8276, 0.9002], ["O", 0.7708, 0.5915, 0.6137], ["Ta", 0.9192, 0.9582, 0.1125], ["O", 0.8749, 0.9136, 0.2734], ["O", 0.038, 0.0057, 0.7184], ["O", 0.9393, 0.7786, 0.5871], ["O", 0.1189, 0.9128, 0.4217], ["O", 0.2419, 0.7698, 0.1115], ["O", 0.1664, 0.5759, 0.0578], ["Ta", 0.4037, 0.7094, 0.4485], ["Ta", 0.5411, 0.4142, 0.5266], ["O", 0.7102, 0.3329, 0.8352], ["O", 0.6942, 0.5602, 0.1864], ["O", 0.6437, 0.5103, 0.4167], ["O", 0.1367, 0.2326, 0.005], ["O", 0.9917, 0.325, 0.5582], ["O", 0.5668, 0.7858, 0.1634], ["Ta", 0.2716, 0.449, 0.4929], ["O", 0.562, 0.7763, 0.4179], ["Ta", 0.4441, 0.2982, 0.0198], ["O", 0.3496, 0.8397, 0.3278], ["Dy", 0.6769, 0.8915, 0.2898], ["O", 0.2544, 0.0224, 0.8569], ["Dy", 0.6106, 0.6197, 0.0203], ["Ta", 0.6687, 0.6629, 0.491], ["Ta", 0.187, 0.0707, 0.7216], ["O", 0.4552, 0.2509, 0.1939], ["O", 0.79, 0.4785, 0.9863], ["Ta", 0.7441, 0.4934, 0.7627], ["O", 0.7203, 0.0816, 0.8344], ["O", 0.9523, 0.2071, 0.784], ["Ta", 0.7224, 0.9156, 0.9359], ["Ta", 0.8448, 0.4984, 0.1651], ["Ta", 0.2706, 0.6787, 0.9372], ["Ta", 0.9849, 0.3441, 0.3894], ["O", 0.2694, 0.6053, 0.4849], ["O", 0.8573, 0.6346, 0.8058], ["O", 0.6797, 0.7765, 0.6141], ["O", 0.7462, 0.944, 0.0998], ["O", 0.3875, 0.1307, 0.0278], ["O", 0.8929, 0.9915, 0.94], ["O", 0.3357, 0.8249, 0.5427], ["O", 0.8654, 0.2301, 0.0086], ["O", 0.1797, 0.2266, 0.7272], ["O", 0.828, 0.0981, 0.615], ["Ta", 0.4062, 0.7632, 0.173], ["Dy", 0.3003, 0.4021, 0.7987], ["O", 0.75, 0.3459, 0.1789], ["O", 0.9113, 0.4368, 0.7601], ["Ta", 0.3988, 0.9763, 0.9371], ["O", 0.6098, 0.2045, 0.9916], ["O", 0.6265, 0.5664, 0.8378], ["O", 0.4092, 0.6445, 0.2919], ["O", 0.7805, 0.725, 0.3838], ["O", 0.3174, 0.0658, 0.3303], ["O", 0.9756, 0.4133, 0.0848], ["O", 0.5598, 0.9305, 0.9422], ["O", 0.3873, 0.9393, 0.1109], ["O", 0.6907, 0.038, 0.4248], ["O", 0.6416, 0.4229, 0.6488], ["O", 0.0446, 0.2648, 0.264], ["O", 0.2659, 0.0393, 0.5798], ["O", 0.1498, 0.4012, 0.4023], ["O", 0.6212, 0.1907, 0.6425], ["O", 0.8455, 0.2442, 0.4116], ["O", 0.4755, 0.0756, 0.8114], ["Ta", 0.8206, 0.7509, 0.6934], ["Ta", 0.7232, 0.1656, 0.4981], ["O", 0.4174, 0.4214, 0.3965], ["O", 0.3923, 0.3913, 0.6134], ["O", 0.111, 0.4161, 0.8466], ["O", 0.5579, 0.0326, 0.2401], ["Ta", 0.0139, 0.2511, 0.0951], ["O", 0.4987, 0.6026, 0.5421], ["Ta", 0.2701, 0.9426, 0.4419], ["Ta", 0.8835, 0.0651, 0.7651], ["O", 0.0254, 0.8432, 0.0915], ["Dy", 0.9645, 0.8002, 0.3971], ["O", 0.0715, 0.685, 0.2965], ["O", 0.9932, 0.0893, 0.1461], ["O", 0.1179, 0.7033, 0.8924], ["O", 0.4668, 0.2979, 0.8457], ["Ta", 0.5923, 0.1886, 0.8035], ["O", 0.9328, 0.6285, 0.1003], ["O", 0.7226, 0.7622, 0.9515], ["O", 0.4193, 0.6546, 0.0472], ["Ta", 0.0385, 0.3437, 0.7178], ["O", 0.9092, 0.47, 0.3192]]}, "run_times": ["r²SCAN and HSE06 on the channel's crystal in our DFT code (8 atoms): 8 s on 16 vCPUs (Intel Xeon).", "melt, quench and vibrations of the glass with PET-MAD, 6 runs (99 atoms): 904 to 1,791 s each on 4 vCPUs (AMD EPYC, Intel Xeon).", "r²SCAN relaxation of the glass in our DFT code, 6 runs (99 atoms): 197 to 873 s each on 16 vCPUs (Intel Xeon).", "levels of the glass in our DFT code, once with HSE06 and twice with dielectric-dependent PBE0, 6 runs (99 atoms): 336 to 474 s each on 16 vCPUs (Intel Xeon).", "melt and quench of the insulator on the channel with PET-MAD, 10 runs (279 atoms): 509 to 1,966 s each on 16 vCPUs (AMD EPYC, Intel Xeon).", "r²SCAN relaxation of the stack in our DFT code, 10 runs (375 atoms): 226 to 794 s each on 16 vCPUs (Intel Xeon)."]}